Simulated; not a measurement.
{"formula": "Mg30CoCrO32", "space_group": "P4/mmm", "property": "relaxed structure and formation energy", "method": {"name": "r²SCAN+U (U = 2.3 eV on Co and 1 eV on Cr)", "program": "dft", "known_error": "On oxides and halides with a U in our tests, it missed measured formation enthalpies by 0.03 eV per atom and volumes by 1% on average. Its competing phases and elements may have used any of our builds. Put on one zero, their energies agreed within 0.13 meV per atom in nine of ten, but about one magnetic run in fifty ended in another state."}, "notes": ["A learned potential took the relaxation's first steps, and DFT finished it. No distortion of lower symmetry was looked for, except any that an order of spins or orbitals brings, so the crystal may be unstable against one.", "The hull is built from a list of measured and predicted phases of these elements, in the same method. Most of those were relaxed by a learned potential and then loosely by DFT, which in a few left the potential's cell as it was.", "The energies of the metals with a U, and of O₂, F₂ and Cl₂, each have a shift that is fitted to measured formation enthalpies.", "A label such as Mg1 counts that element's sites, in the structure's order.", "The formation energy is relative to hcp Mg, Co's fitted energy, Cr's fitted energy and O₂'s fitted energy.", "In our tests on oxides, the gap in r²SCAN with a U missed measured ones by 0.5 eV on average, and was about as often too wide as too narrow.", "r²SCAN+U can choose the wrong magnetic order, or give one to a crystal that really has none."], "caution": "Some of these results are doubtful; see the notes after them.", "structure": {"cell": {"a": 8.41, "c": 8.424}, "sites": [["Mg", "1a", 0, 0, 0], ["Mg", "1b", 0, 0, 0.5], ["Mg", "2e", 0, 0.5, 0.5], ["Mg", "2f", 0, 0.5, 0], ["Mg", "4j", 0.252, 0.252, 0], ["Mg", "4k", 0.2492, 0.2492, 0.5], ["Mg", "8s", 0.2503, 0, 0.2488], ["Mg", "8t", 0.2511, 0.5, 0.2452], ["Co", "1c", 0.5, 0.5, 0], ["Cr", "1d", 0.5, 0.5, 0.5], ["O", "2g", 0, 0, 0.2514], ["O", "2h", 0.5, 0.5, 0.2657], ["O", "4i", 0, 0.5, 0.2538], ["O", "4l", 0.2488, 0, 0], ["O", "4m", 0.2512, 0, 0.5], ["O", "4n", 0.2391, 0.5, 0], ["O", "4o", 0.2567, 0.5, 0.5], ["O", "8r", 0.2507, 0.2507, 0.2507]], "relaxed_in": "r²SCAN+U (U = 2.3 eV on Co and 1 eV on Cr)", "before_relaxation": {"source": "a calculated one from the Materials Project", "space_group": "P4/mmm", "cell": {"a": 8.514, "c": 8.526}, "sites": [["Mg", "1a", 0, 0, 0], ["Mg", "1b", 0, 0, 0.5], ["Mg", "2e", 0, 0.5, 0.5], ["Mg", "2f", 0, 0.5, 0], ["Mg", "4j", 0.2523, 0.2523, 0], ["Mg", "4k", 0.2491, 0.2491, 0.5], ["Mg", "8s", 0.2503, 0, 0.2487], ["Mg", "8t", 0.2512, 0.5, 0.2449], ["Co", "1c", 0.5, 0.5, 0], ["Cr", "1d", 0.5, 0.5, 0.5], ["O", "2g", 0, 0, 0.2513], ["O", "2h", 0.5, 0.5, 0.2644], ["O", "4i", 0, 0.5, 0.2535], ["O", "4l", 0.2489, 0, 0], ["O", "4m", 0.2512, 0, 0.5], ["O", "4n", 0.2395, 0.5, 0], ["O", "4o", 0.2561, 0.5, 0.5], ["O", "8r", 0.2507, 0.2507, 0.2507]]}}, "values": {"formation_energy_eV_per_atom": -2.948, "energy_above_hull_meV_per_atom": 25, "band_gap_eV": 1.3, "density_g_per_cm3": 3.77, "volume_Å3_per_atom": 9.31, "magnetic_order": "ferromagnetic", "kind_of_order_is_decided_in_this_method": false, "net_moment_μB_per_formula_unit": 5.0, "dimensions_of_bonding": 3, "is_polar": false, "nearest_neighbours_Å": {"Cr–O": 1.97, "Mg–O": 2.01, "Co–O": 2.19}, "neighbours": {"Mg1, Mg2, Mg3, Mg4, Mg5, Mg6, Mg7 and Mg8": "6 O at 2.01 to 2.16 Å [MgO₆ octahedron, angles 84 to 97°]", "Co": "6 O (4 at 2.19 and 2 at 2.24 Å) [CoO₆ octahedron]", "Cr": "6 O (2 at 1.97 and 4 at 2.05 Å) [CrO₆ octahedron]", "O1, O3, O4, O5 and O8": "6 Mg at 2.07 to 2.14 Å", "O2": "1 Cr at 1.97 Å, 4 Mg at 2.10 Å and 1 Co at 2.24 Å", "O6": "5 Mg (1 at 2.01, 2 at 2.07 and 2 at 2.09 Å) and 1 Co at 2.19 Å", "O7": "1 Cr at 2.05 Å and 5 Mg (2 at 2.11, 2 at 2.15 and 1 at 2.16 Å)"}, "shortest_distances_of_other_pairs_Å": {"Mg–Mg": 2.94, "Mg–Co": 2.94, "Mg–Cr": 2.98}, "lowest_mixture_of_other_formulas": [{"formula": "MgO", "space_group": "Fm-3m", "share_of_atoms": 0.938, "formation_energy_eV_per_atom": -3.047, "structure_is_from": "the Materials Project"}, {"formula": "CoCr2O4", "space_group": "Fd-3m", "share_of_atoms": 0.055, "formation_energy_eV_per_atom": -2.13, "structure_is_from": "the Materials Project"}, {"formula": "Co", "share_of_atoms": 0.008}], "energy_above_that_mixture_meV_per_atom": 25}, "notes_on_the_results": {"notes": ["Through its 6 O, each Mg shares edges with 10 to 12 Mg, 0 to 1 Co and 0 to 1 Cr, and corners with 4 to 6 Mg (Mg–O–Mg 171 to 180°), 0 to 2 Co and 0 to 2 Cr. Through its 6 O, Co shares edges with 12 Mg, and corners with 4 Mg and 2 Cr. Through its 6 O, Cr shares edges with 12 Mg, and corners with 4 Mg and 2 Co.", "No other structure of this formula was found to lie lower.", "The lowest calculated mixture of competing phases rests on the fitted energy of Co, with which that metal's compounds are usually off by 0.1 eV for each of its atoms, and seldom by over 0.3. Alloys and other metal-rich compounds of Co are left out in r²SCAN+U, and one of them might lower the mixture.", "The magnetic order is undecided, since the lowest states are too close to rank with confidence.", "Occupations of the d shells' natural orbitals, out of 1 for each spin, with U = 2.3 eV on Co and 1 eV on Cr: Co, majority 1.00, 0.99 × 3, 0.97 and minority 0.98, 0.97 × 2, 0.06, 0.05; Cr, majority 0.99 × 3, 0.35, 0.29 and minority 0.24, 0.22, 0.11 × 2, 0.09.", "Whether the band gap is direct is left open, since the calculated cell is nearly 32 copies of a smaller one, whose bands it folds together."]}, "run_times": {"relaxation_and_ground_state": ["The learned potential PET-OMat, first guess at the structure, which DFT may not use (64 atoms): 11 s on 4 vCPUs (AMD EPYC).", "r²SCAN+U single point, 15 runs (spin-polarised): from 10 s (64 atoms, 3×3×3 k-mesh, light settings) to 67 s (64 atoms, 96 k-points) on 16 vCPUs, summing to 6.7 min.", "r²SCAN+U relaxation (64 atoms, 3×3×3 k-mesh, spin-polarised, 5 steps): 20 s on 16 vCPUs (AMD EPYC).", "r²SCAN+U single point (64 atoms, 3×3×3 k-mesh, light settings): 65 s on 4 vCPUs (AMD EPYC).", "r²SCAN+U single point with band energies, 2 runs (64 atoms, 96 k-points, spin-polarised): 81 s (bands at 67 k-points) and 2.1 min (bands at 54 k-points) on 16 vCPUs.", "Together these used 2.9 vCPU-hours."]}}